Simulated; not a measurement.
{"formula": "Ge4TeSe3", "space_group": "R3m", "property": "Seebeck coefficient against doping and temperature", "of": {"carriers": "electrons"}, "method": {"name": "Boltzmann equation at a constant relaxation time, on HSE06's bands with spin–orbit coupling, as our own script fitted them to its levels and r²SCAN's", "program": "The DFT code and BoltzTraP2 26.3.1", "known_error": "In our tests on five undoped semimetals at 300 K, it had the wrong sign in two, and missed the measured coefficients by 8 to 79 μV/K, while it gave another, Fe₂VAl, a false gap of about 1 eV. In later tests with the DFT code on ScAs and WSi₂, whose bands overlap by over 1 eV, it had the right signs, and missed their small coefficients by up to 7 μV/K. In our tests on 16 doped crystals with gaps under 1 eV in r²SCAN, it missed 66 measured coefficients by 20 μV/K in the median, and nine in ten by under 70."}, "notes": ["BoltzTraP2 interpolated the bands from 363 k-points that symmetry leaves distinct, and misses further points near the edges by about 3 meV.", "The undoped values hang on the gap, and the coefficient above all on the assumption that electrons and holes have the same relaxation time.", "Each mass is that of one parabolic band with as many electrons and the same conductivity or Seebeck coefficient. Those are of the electrons alone, and count the undoped crystal's own among them.", "The values without an axis are for grains of all orientations side by side.", "While one sign of carrier conducts, the coefficient depends on how the relaxation time changes with energy, and not on its length. The second set of values has scattering in proportion to the density of states, which in doped crystals missed measurements by more, nearly always falling short, and sometimes had the wrong sign.", "Doping only moves the Fermi level in the static crystal's bands, which is crude at 10²¹ per cm³. Phonon drag and polarons are left out, and whether the crystal can be so doped or so heated isn't calculated.", "The remaining notes are on the crystal's structure and ground state.", "The ground state's two gaps alone don't show whether spin–orbit coupling has inverted the bands.", "With spin–orbit coupling a gap in r²SCAN+rVV10 is usually too narrow, unless the bands are inverted, so it needn't be nearer the real one than the gap without."], "caution": "Some of these results are doubtful; see the notes after them.", "values": {"net_doping_per_cm3": [1e+18, 1e+19, 1e+20, 1e+21], "seebeck_coefficient_microvolt_per_K": {"300 K": [-347, -179, -59, null], "600 K": [-79, -228, -126, null], "900 K": [-28, -112, -178, -85]}, "seebeck_coefficient_with_scattering_by_density_of_states_microvolt_per_K": {"300 K": [-292, -124, -18, null], "600 K": [-131, -176, -51, null], "900 K": [-81, -115, -85, -18]}, "seebeck_coefficient_by_axis_microvolt_per_K": {"a": {"300 K": [-340, -178, -60, null], "600 K": [-2, -210, -130, null], "900 K": [40, -56, -183, -89]}, "c": {"300 K": [-355, -180, -59, null], "600 K": [-201, -250, -122, null], "900 K": [-147, -196, -172, -77]}}, "conductivity_over_relaxation_time_1e18_per_ohm_m_s": {"300 K": [0.12, 1.2, 9.6, null], "600 K": [0.59, 1.2, 9.1, null], "900 K": [2.1, 2.3, 8.8, 67]}, "conductivity_over_relaxation_time_by_axis_1e18_per_ohm_m_s": {"a": {"300 K": [0.098, 0.92, 7.5, null], "600 K": [0.54, 0.96, 7.2, null], "900 K": [2.0, 2.1, 7.1, 61]}, "c": {"300 K": [0.18, 1.7, 14, null], "600 K": [0.68, 1.7, 13, null], "900 K": [2.3, 2.8, 12, 80]}}, "undoped_seebeck_coefficient_microvolt_per_K": {"300 K": -58, "600 K": -31, "900 K": -17}, "undoped_seebeck_coefficient_with_scattering_by_density_of_states_microvolt_per_K": {"300 K": -207, "600 K": -104, "900 K": -76}, "undoped_seebeck_coefficient_by_axis_microvolt_per_K": {"a": {"300 K": 45, "600 K": 50, "900 K": 52}, "c": {"300 K": -227, "600 K": -170, "900 K": -139}}, "undoped_conductivity_over_relaxation_time_1e18_per_ohm_m_s": {"300 K": 0.028, "600 K": 0.57, "900 K": 2.1}, "undoped_conductivity_over_relaxation_time_by_axis_1e18_per_ohm_m_s": {"a": {"300 K": 0.026, "600 K": 0.54, "900 K": 2.0}, "c": {"300 K": 0.031, "600 K": 0.62, "900 K": 2.2}}, "undoped_carriers_of_each_sign_per_cm3": {"300 K": 1.3e+17, "600 K": 3e+18, "900 K": 1.2e+19}, "fermi_level_above_the_conduction_band_bottom_eV": {"300 K": [-0.04, 0.03, 0.18, null], "600 K": [-0.08, -0.01, 0.16, null], "900 K": [-0.08, -0.05, 0.12, 0.49]}, "conductivity_mass_in_electron_masses": {"300 K": [0.23, 0.24, 0.29, null], "600 K": [0.26, 0.27, 0.31, null], "900 K": [0.3, 0.3, 0.33, 0.42]}, "seebeck_mass_in_electron_masses": {"300 K": [0.36, 0.37, 0.44, null], "600 K": [0.41, 0.42, 0.52, null], "900 K": [0.51, 0.52, 0.6, 0.99]}, "highest_power_factor_over_relaxation_time_1e10_W_per_m_K2_s": {"300 K": 6.9, "600 K": 22, "900 K": 48}, "doping_at_that_power_factor_per_cm3": {"300 K": 4e+20, "600 K": 4e+20, "900 K": 1e+21}, "seebeck_coefficient_at_that_power_factor_microvolt_per_K": {"300 K": -48, "600 K": -80, "900 K": -85}, "with_a_coefficient_of_at_least_100_microvolt_per_K": {"highest_power_factor_over_relaxation_time_1e10_W_per_m_K2_s": {"300 K": 4.0, "600 K": 19, "900 K": 46}, "doping_at_that_power_factor_per_cm3": {"300 K": 2e+19, "600 K": 2e+20, "900 K": 6e+20}, "seebeck_coefficient_at_that_power_factor_microvolt_per_K": {"300 K": -124, "600 K": -101, "900 K": -100}}, "gap_of_these_bands_eV": 0.21}, "structure": {"cell": {"a": 7.955, "c": 10.702}, "sites": [["Ge", "3a", 0, 0, 0], ["Ge", "9b", 0.1599, 0.8401, 0.3338], ["Te", "3a", 0, 0, 0.5296], ["Se", "9b", 0.1672, 0.8328, 0.8763]], "relaxed_in": "r²SCAN+rVV10", "starting_structure": "an ordered model of a disordered alloy, made by putting other elements into a structure from the Materials Project or the Crystallography Open Database and relaxing it with the learned potential PET-OMat"}, "ground_state": {"method": "r²SCAN+rVV10", "program": "dft", "energy_above_hull_meV_per_atom": 65, "magnetic_order": "none"}, "notes_on_the_results": {"notes": ["The bands are r²SCAN's, corrected by a fit to HSE06's own levels at 36 k-points. Near the edges the fit misses a point that is left out of it by about 6 meV, on average.", "The bands have a gap of 0.21 eV, against a gap of 0.13 eV in r²SCAN with spin–orbit coupling. HSE06 was made self-consistent on a thin k-mesh, which can widen a narrow gap by about 0.05 eV.", "Within 0.3 eV of their bottom, the conduction bands have minima at the zone-boundary point k = (0, 0, 1.5) (one valley, shared by 2 bands), at a point near k = (0, 0.9, 0.51) (one valley, with one spin, 0.27 eV higher) and at the zone-boundary point k = (0, 0, 1.5) (one valley, with one spin, 0.30 eV higher). Here k is in the reciprocal axes of the conventional cell. Valleys with a barrier of under 15 meV between them count as one. Where the coupling parts the spins, a valley that is named for a point may lie beside it.", "The undoped crystal's own electrons and holes change the coefficient by 10 μV/K or more up to 10¹⁸ per cm³ at 300 K, up to 10¹⁹ at 600 K and up to 10¹⁹ at 900 K, and the second set's often at heavier doping and lower temperature too. Those values hang on the gap, and on giving electrons and holes the same relaxation time.", "A null Seebeck coefficient at one doping is where the Fermi level would lie over 0.5 eV beyond the gap, which wasn't calculated.", "The highest power factor is sought among the dopings of 10¹⁷ to 10²¹ per cm³ that give the coefficient the carriers' own sign, and leave the Fermi level within 0.5 eV of the gap. At 900 K it is still rising at one of those limits. At 300, 600 and 900 K its coefficient is under 100 μV/K in size, so the carriers' own conduction of heat would leave a poor thermoelectric.", "The remaining notes are on the crystal's structure and ground state.", "In r²SCAN+rVV10, a gap as narrow as this crystal's is often half the real one, or less."]}, "run_times": {"this_property": ["r²SCAN single point, 2 runs (8 atoms): 5 s (54 k-points) and 8 s (200 k-points) on 4 vCPUs (AMD EPYC).", "r²SCAN single point with band energies, 4 runs (8 atoms, 112 k-points): from 7 s (bands at 27 k-points) to 14 s (bands at 101 k-points) on 4 vCPUs (AMD EPYC), summing to 36 s.", "r²SCAN+SOC single point with band energies, 7 runs (8 atoms, 108 k-points): from 9 s (bands at 12 k-points) to 43 s (bands at 108 k-points) on 16 vCPUs (AMD EPYC), summing to 2.8 min.", "Gaussian-process model of a hybrid's correction to the bands, 3 runs: 2 to 3 s each on 4 vCPUs (AMD EPYC), summing to 7 s.", "HSE06+SOC single point with band energies, 2 runs (8 atoms, 3×3×3 k-mesh, light settings): 2.4 min (bands at 12 k-points) and 3.4 min (bands at 18 k-points) on 16 vCPUs (AMD EPYC).", "BoltzTraP2, band interpolation and Boltzmann transport (8 atoms, 22 bands, 363 irreducible k-points): 19 s on 4 vCPUs (AMD EPYC).", "BoltzTraP2, band interpolation and search for valleys (8 atoms, 22 bands, 363 irreducible k-points): 15 s on 4 vCPUs (AMD EPYC).", "Together these used 2.4 vCPU-hours."]}}